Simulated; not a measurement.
{"formula": "Zn3In2O6", "space_group": "P2_1/m", "property": "spin–orbit splittings at the band edges", "method": {"name": "r²SCAN with spin–orbit coupling", "program": "dft", "known_error": "In our tests on 11 semiconductors with no atom heavier than tellurium, r²SCAN's split-off energies were typically 5% under the measured ones (in Carrier and Wei, arXiv:cond-mat/0403409), while its gaps are usually too narrow, and its spin splittings have had only one test against measurement (Sakano et al., arXiv:1205.3005)."}, "notes": ["The bands, and so the gap, were made self-consistent with spin–orbit coupling, with no atom moved.", "The crystal has an inversion, which with time reversal keeps every level twofold, so no band's spins are split.", "Coordinates of k are in the reciprocal axes of the conventional cell.", "The remaining notes are on the crystal's structure and ground state.", "The gap of an oxide of Zn, Cd, In or tetravalent Sn in r²SCAN is often half the real one."], "structure": {"cell": {"a": 5.84, "b": 6.751, "c": 14.114, "beta": 97.89}, "sites": [["Zn", "2e", 0.2312, 0.25, 0.2131], ["Zn", "2e", 0.3548, 0.25, 0.5907], ["Zn", "4f", 0.1343, 0.0009, 0.4097], ["Zn", "4f", 0.2599, 0.5036, 0.7862], ["In", "2a", 0, 0, 0], ["In", "2e", 0.4984, 0.25, 0.9985], ["In", "2e", 0.6306, 0.25, 0.4019], ["In", "2e", 0.7533, 0.25, 0.7665], ["O", "2e", 0.1879, 0.25, 0.0725], ["O", "2e", 0.3001, 0.25, 0.4283], ["O", "2e", 0.3918, 0.25, 0.7465], ["O", "2e", 0.5768, 0.25, 0.2491], ["O", "2e", 0.6956, 0.25, 0.5986], ["O", "2e", 0.8061, 0.25, 0.9201], ["O", "4f", 0.0763, 0.0139, 0.2552], ["O", "4f", 0.1881, 0.0031, 0.5725], ["O", "4f", 0.308, 0.5031, 0.9268]], "relaxed_in": "r²SCAN", "starting_structure": "a calculated one from the Alexandria database"}, "values": {"r²SCAN_gap_without_the_coupling_eV": 1.21, "r²SCAN_gap_with_the_coupling_eV": 1.18, "valence_top_at": "zone-boundary point k = (0, 0, 0.5)", "conduction_bottom_at": "Γ", "valence_spin_splitting_meV": 0, "valence_spin_splitting_coefficient_α_eV_Å": 0, "conduction_spin_splitting_meV": 0, "conduction_spin_splitting_coefficient_α_eV_Å": 0}, "measured": ["Measured on In2O3(ZnO)3 (lamellar, wurtzite-type ZnO slabs interspersed with InO3 lamella, R-3m): band gap 2.6 eV."], "ground_state": {"method": "r²SCAN", "program": "dft", "energy_above_hull_meV_per_atom": 40, "magnetic_order": "none"}, "notes_on_the_results": {"notes": ["Without the coupling, neither edge is a threefold level that lies clear of the other bands, so no split-off energy is given."]}, "run_times": {"this_property": ["r²SCAN+SOC single point with band energies (44 atoms, 24 k-points, with a search for the band edges over many further k-points): 48 s on 16 vCPUs (AMD EPYC)."]}}